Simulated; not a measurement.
{"formula": "Ga2Al2As2O9", "space_group": "Pbam", "property": "point defect", "of": {"defect": "Se on As's site"}, "method": {"name": "HSE06 supercell at one k-point, with the atoms held where r²SCAN left them after a search in PBEsol, and corrected for its size", "program": "VASP 6.6.1, with our DFT code for the band gap and the permittivities, and pydefect 0.10.1 for the correction"}, "notes": ["Charges from +1 to −3 were calculated, in a supercell of 60 atoms whose images lie 9.6 Å apart. There, at one mean-value k-point, away from Γ, VASP relaxed 17 defect structures with PBEsol, and then, with r²SCAN, the best at each charge that the defect held. A relaxation stops, often at its first step in the second functional, once it is predicted to gain under 4 meV more in the first or 8 meV in the second, and that gain is counted. One that runs out of steps may have up to 50 meV left. The size correction (after Kumagai and Oba) uses a static permittivity of 10.0 to 11.3 by axis.", "Only the nearest neighbours are listed, so longer bonds may be left out.", "The remaining notes are on the crystal's structure and ground state.", "The gap in r²SCAN is typically 20 to 30% too narrow, by our tests."], "caution": "Some of these results are doubtful; see the notes after them.", "values": {"host_band_gap_eV": 5.0, "stable_charges": [1, -1, -3], "transition_levels": [{"charges": "+1/-1", "above_valence_band_eV": 3.03, "below_conduction_band_eV": 1.97}, {"charges": "-1/-3", "above_valence_band_eV": 3.71, "below_conduction_band_eV": 1.29}]}, "structure": {"cell": {"a": 7.787, "b": 7.935, "c": 5.645}, "sites": [["Ga", "4g", 0.1559, 0.3376, 0], ["Al", "4e", 0, 0, 0.245], ["As", "4h", 0.1892, 0.6851, 0.5], ["O", "2c", 0, 0.5, 0], ["O", "4g", 0.1177, 0.8988, 0], ["O", "4h", 0.1354, 0.9082, 0.5], ["O", "8i", 0.1501, 0.1942, 0.2664]], "relaxed_in": "r²SCAN", "starting_structure": "a guess, made by putting other elements into another crystal's structure, and relaxing or resizing it with learned potentials"}, "ground_state": {"method": "r²SCAN", "program": "our DFT code", "energy_above_hull_meV_per_atom": 0, "magnetic_order": "none"}, "notes_on_the_results": {"notes": ["VASP then ran HSE06 on five of the defect's structures and on the perfect cell, with the atoms held. Those are the states that were stable in r²SCAN or might become so, and the hybrid hasn't tested any other charge. The valence-band top is the perfect cell's highest level, moved by r²SCAN's step from its k-point to the true top, and the gap of 5.0 eV is HSE06's by our DFT code.", "As the Fermi level rises through the gap, the defect's charge goes from +1 to −1, then −3. (+1/−1) lies 3.03 eV above the valence-band top and 1.97 eV below the conduction-band bottom. It takes more than one electron at once (negative U), and there the charge 0 lies 0.18 eV higher. (−1/−3) lies 3.71 eV above the valence-band top and 1.29 eV below the conduction-band bottom. It takes more than one electron at once (negative U), and there the charge −2 lies 0.43 eV higher.", "Counting from the valence-band top, the study from r²SCAN's energies, in the same gap, has (+1/−1) at 2.98 eV; (−1/−3) at 3.61 eV.", "At a charge of +1, it has 3 O at 1.75 Å, where As had 3 O at 1.82 Å. At a charge of −1, it has 2 O at 1.83 Å, where As had 3 O at 1.82 Å (of which 1 O is now 2.82 Å away), and lies 0.3 Å off the site, and one O atom has moved 0.9 Å away from the defect's site. At a charge of −3, it has 1 O at 1.90 Å, where As had 3 O at 1.82 Å (of which 2 O are now 3.03 to 3.39 Å away), and lies 1.3 Å off the site, and one O atom has moved 0.8 Å away from the defect's site.", "At a charge of +1, HSE06 leaves a force of 0.9 eV/Å, net of any in the perfect cell, on an atom, so that state might gain up to some tenths of an eV by relaxing.", "HSE06 often makes so wide a gap too narrow, by a few tenths of an eV or, in the widest, by over 2 eV, so levels may lie further from one edge or both than is given, and one just inside the true gap may be missed."], "on_the_method": {"known_error": "Twenty donors' levels were 0.13 eV from measured ones on average, but the eight deeper than 0.1 eV were 0.3 off and the worst 1.2."}}, "run_times": {"this_property": ["Our DFT code, r²SCAN single point (30 atoms, 24 k-points): 20 s on 4 vCPUs (Intel Xeon).", "Our DFT code, HSE06 single point with band energies (30 atoms, 16 k-points, bands at 2 k-points): 2.4 min on 16 vCPUs (Intel Xeon).", "Our DFT code, r²SCAN single point with band energies (30 atoms, 54 k-points, bands at 4 k-points): 34 s on 4 vCPUs (Intel Xeon).", "Our DFT code, r²SCAN DFPT Γ-point phonons, permittivity and Born charges with their ground state (30 atoms, 24 k-points, further k-points of its own for the field's response): 80 s on 16 vCPUs (Intel Xeon).", "pydefect, finite-size charge corrections, 22 runs: 2 to 3 s each on 4 vCPUs, summing to 49 s.", "Its runs, timed or not, include those on the perfect crystal, and the semilocal search for the defect's structures."]}}